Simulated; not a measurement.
{"formula": "Ba2UOsO8", "space_group": "P-1", "property": "refractive index and optical absorption", "method": {"name": "r²SCAN by independent particles, moved to HSE06's gap, without excitons, local fields, phonons or spin–orbit coupling", "program": "dft", "known_error": "In our tests on 54 crystals with direct gaps over 1.2 eV, it missed the refractive index measured below the gap by 3% on average, while Abbe numbers were about a quarter too high, and absorption near the edge was often only half the measured."}, "notes": ["The onsets share the error of HSE06's gap. In our three tests on gaps that end in an empty f level, HSE06 without spin–orbit coupling lay 0 to 1.1 eV above the measured optical gap.", "Coordinates of k are in the reciprocal axes of the conventional cell.", "The remaining notes are on the crystal's structure and ground state.", "Where empty 5f levels set the gap, that in r²SCAN can be far narrower than a hybrid functional's, and we haven't tested it against measurement."], "caution": "Some of these results are doubtful; see the notes after them.", "structure": {"cell": {"a": 6.041, "b": 6.304, "c": 6.485, "alpha": 76.56, "beta": 66.71, "gamma": 77.4}, "sites": [["Ba", "2i", 0.3852, 0.3181, 0.3261], ["U", "1a", 0, 0, 0], ["Os", "1c", 0, 0.5, 0], ["O", "2i", 0.1899, 0.2092, 0.0775], ["O", "2i", 0.2088, 0.6658, 0.0682], ["O", "2i", 0.2041, 0.5197, 0.7114], ["O", "2i", 0.2379, 0.0178, 0.6977]], "relaxed_in": "r²SCAN", "starting_structure": "a calculated one from the Alexandria database"}, "values": {"refractive_index_at_long_wavelengths": 2.07, "electronic_permittivity": 4.29, "refractive_index_at_589_nm": 2.17, "refractive_index_at_589_nm_by_polarisation": {"at 20° from a": 1.91, "at 37° from b": 2.28, "at 41° from c": 2.32}, "birefringence_at_long_wavelengths": 0.31, "birefringence_at_589_nm": 0.41, "abbe_number": null, "onset_of_direct_absorption_at_1_per_μm_eV": 2.01, "onset_above_band_gap_eV": 0.2, "onset_of_direct_absorption_at_10_per_μm_eV": 3.29, "direct_absorption_at_589_nm_per_μm": 1.6, "efficiency_of_an_ideal_solar_cell_0.5_μm_thick_by_direct_absorption_percent": 9.3}, "ground_state": {"method": "r²SCAN", "program": "dft", "energy_above_hull_meV_per_atom": 67, "magnetic_order": "none"}, "notes_on_the_results": {"notes": ["Every transition is moved up by 1.17 eV, which makes the least direct gap 1.81 eV, as in HSE06. That is also its band gap.", "The transition across r²SCAN's least direct gap, at the zone-boundary point k = (0.5, 0.5, 0), is forbidden or nearly so: its Kane energy 2|p|²/m is under 0.01 eV. No transition at that point up to 3.0 eV higher has a mean Kane energy of 1 eV.", "Some polarisation reaches 1 per μm at 1.92 eV, but from 2.31 to 3.19 eV none does, and only at 3.26 eV do they all. The first polarisation lies at 24° from a and the last at 38° from c, 72° apart. In between, the strongest absorption falls back to 0.00 per μm, at 2.82 eV.", "Up to 9 eV, the mean ε₂, smoothed by 0.1 eV, has 7 peaks, of which the lowest in energy and the most prominent are 0.23 at 2.1 eV, 3.5 at 3.4 eV, 4.9 at 4.8 eV and 3.8 at 8.1 eV.", "Light of 589 nm lies above the direct gap, so the index there is the real part of a complex one, which we haven't tested and which can change fast with the wavelength. The mean index rises by 0.0622 from 656 to 486 nm, for an Abbe number of 18.8, which doesn't count, since the crystal absorbs at or near those wavelengths.", "Sunlight (AM1.5G) offers 19.3 mA/cm² above the band gap of 1.81 eV, of which a film 500 nm thick on a mirror, with no reflection at its front, absorbs 6.8. With only the radiative loss of a perfect absorber with that gap, a film's efficiency would be 9.3%. That is as uncertain as the absorption near the edge.", "The shift exceeds the gap that it corrects, so the strength of the absorption near the edge is uncertain. With an empty 5f shell, the real absorption can begin far under HSE06's gap. UO₃'s begins about 1 eV under it (Wei et al., Chem. Sci. 16, 6744, 2025), and uranyl salts absorb from 2.5 eV (Skrodzki et al., Sci. Rep. 8, 11629, 2018), though our HSE06 gives UO₂F₂ a gap of 5.0 eV. If p, d or f levels of uranium and Os form a band edge, spin–orbit coupling mixes them, which can brighten a weak or forbidden transition, though not one that parity forbids, and can shrink the spread between polarisations. r²SCAN misplaces the f levels of uranium, so the transitions from or to them are unreliable.", "A weaker band lies below the main absorption, and the onset at 1 per μm may be either's."]}, "run_times": {"this_property": ["HSE06 single point with band energies (12 atoms, 80 k-points, bands at 4 k-points): 4.3 min on 16 vCPUs (Intel Xeon).", "r²SCAN single point with independent-particle optics (12 atoms, 175 k-points, 120 bands, k·p interpolation between the k-points): 47 s on 16 vCPUs (Intel Xeon).", "r²SCAN single point with independent-particle optics (12 atoms, 175 k-points, 1 k-point for the optics, 44 empty bands): 31 s on 16 vCPUs (Intel Xeon).", "Together these used 90 vCPU-minutes."]}}